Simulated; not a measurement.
{"material": "ZnO with Be on 8.33% of the cation sites, as a (0001) film at +2% biaxial strain", "series": ["ZnO with 4 Be on cation sites, in a cell of 48 formula units, as a film: the strain changes", "ZnO with 4 X on cation sites, in a cell of 48 formula units, as a film at +2% strain: the element X changes", "ZnO with n Be on cation sites, in a cell of 48 formula units, as a film at +2% strain: the number n changes"], "method": "Plane-wave PAW DFT in our DFT code, with static nuclei, in a neutral periodic cell of 48 formula units, Zn44Be4O48. Structures were searched with the learned potential PET-MAD, which also proposed the steps, and relaxed on r²SCAN+rVV10's forces at the k-point (¼, ¼, ¼). Values in r²SCAN, PBEsol and LDA are each relaxed again in that functional, on its own lattice, and HSE06's are single points on the r²SCAN+rVV10 structures. Energies, gaps and charges are taken on four k-points that include Γ, after a search for lower electronic states, which also tries spin in the main method, and in the others if the gap is narrow. A gap is between the last filled and the first empty level there, a defect's included. The smooth cutoff is centred at 570 eV, or 510 eV in HSE06. The film is a bulk cell with no surfaces, whose plane is held at this strain from the same composition's stress-free wurtzite phase (positive is tensile). Its height is free. The cations are in one fixed quasi-random arrangement. Coordinations are Hoppe's effective ones, with their weighted bond lengths. The dopants' and vacancies' sites aren't searched again in the reversed state, so it can differ in energy. Uniform reversal is a climbing elastic band on which the columns of atoms along c are held in step. The atoms are otherwise free. A barrier is its top over the starting state. That top wasn't tested for a second unstable direction, so a lower way may lie beside it. The polarisation is half the charge that a reversal moves along c, by Berry phases. Those phases, and the images' and the reversed state's energies, are at (¼, ¼, ¼). The steepest slope is the field along c at which the band's own path would run downhill throughout. Nothing is relaxed in a field, so it only estimates the intrinsic coercive field. Real films switch by nuclei and moving walls, at lower fields. The free path holds no atoms, and its barrier depends on the cell's size. It was searched with PET-MAD, on which its way between the saddles rests. The other methods have only the saddle that is highest in the main one.", "known_errors": ["The checks against measurements give mean differences, for r²SCAN+rVV10 unless another method is named. Our marks were set beforehand. A value's is in brackets, and changes between compositions or stresses have to be within 50% of their size, with 80% going the right way.", "The polarisation, against the remanent one of AlScN, AlBN, AlYN, AlGdN, GaScN and ZnMgO films: 7% off on 15 values (mark 10%); the changes are 37% off; 6 of 6 go the right way. This met our marks.", "The steepest slope of a uniform reversal's energy against its polarisation, in stress-free cells, against alloy films' coercive fields: 4.0 times as large on 9 values (mark 50%). This missed our marks. In clamped AlScN it's 6 times. Films switch by nuclei and moving walls.", "That slope's relative changes, against those of coercive fields: the changes are 39% off; 12 of 14 go the right way. This met our marks.", "Barriers have no measured values. Other dopants weren't checked, nor the effects of vacancies.", "VASP's r²SCAN+rVV10 differs by 1% on 6 barriers (of 228 meV per formula unit on average).", "In undoped crystals, on 24 barriers (of 409 meV per formula unit on average), the differences from the RPA are 3% for r²SCAN+rVV10, 4% for r²SCAN, 8% for PBEsol, 4% for LDA and 2% for HSE06.", "The free path is searched twice, the second time harder, and the lower sound one is kept. ", "Our DFT code warns that the Berry phases' mesh is coarse, but 2×2×4 k-points changed 7 polarisations by 0.2% at most.", "Another quasi-random arrangement of the dopants changed 12 uniform barriers by 4% on average, and 19 meV per formula unit at most."], "starting_state": {"r²SCAN+rVV10": {"a_A": 3.242, "c_A": 5.016, "c_over_a": 1.547, "mean_u": 0.39, "least_and_most_buckling_of_a_column_A": [0.52, 0.7], "volume_per_cation_site_A3": 22.83, "by_element": {"Zn": {"coordination": 4.0, "bond_A": 1.979, "bader_charge_e": 1.29}, "Be": {"coordination": 4.0, "bond_A": 1.703, "bader_charge_e": 1.77}, "O": {"coordination": 3.8, "bond_A": 1.936, "bader_charge_e": -1.33}}, "mean_stress_in_the_plane_GPa": 4.5}, "gap_eV": {"r²SCAN+rVV10": 1.48, "HSE06": 2.81}}, "uniform_reversal": {"by the layered hexagonal structure": {"motion": "Each buckled layer flattens, and buckles the other way.", "barrier_meV_per_formula_unit": {"r²SCAN+rVV10": 162.5, "r²SCAN": 162.8, "PBEsol": 165.8, "LDA": 179.3, "HSE06": 188.3}, "polarisation_uC_per_cm2": {"r²SCAN+rVV10": 79.3, "r²SCAN": 79.2, "PBEsol": 80.0, "LDA": 82.1}, "steepest_slope_as_a_field_there_and_back_MV_per_cm": {"r²SCAN+rVV10": [21.8, 21.6], "r²SCAN": [21.8, 21.7], "PBEsol": [21.9, 21.8], "LDA": [23.8, 23.8]}, "reversed_state's_energy_meV_per_formula_unit": {"r²SCAN+rVV10": 0.0, "r²SCAN": 0.0, "PBEsol": 0.0, "LDA": 0.0}, "r²SCAN+rVV10": {"anions'_mean_travel_against_the_cations_A": 1.104, "effective_charge_of_an_anion_over_that_travel_e": -2.05, "images": {"charge_switched_uC_per_cm2": [0.0, 5.0, 13.5, 26.5, 42.5, 60.4, 79.3, 98.6, 116.6, 132.8, 145.6, 153.8, 158.6], "energy_meV_per_formula_unit": [0.0, 6.5, 27.4, 65.9, 112.8, 149.4, 162.8, 148.7, 111.0, 63.7, 26.4, 6.4, 0.0], "largest_force_left_eV_per_A": 0.03}}, "top": {"r²SCAN+rVV10": {"a_A": 3.242, "c_A": 4.735, "c_over_a": 1.461, "mean_u": 0.5, "least_and_most_buckling_of_a_column_A": [-0.01, 0.0], "volume_per_cation_site_A3": 21.55, "by_element": {"Zn": {"coordination": 3.6, "bond_A": 1.932, "bader_charge_e": 1.31}, "Be": {"coordination": 3.0, "bond_A": 1.576, "bader_charge_e": 1.76}, "O": {"coordination": 3.1, "bond_A": 1.858, "bader_charge_e": -1.34}}, "mean_stress_in_the_plane_GPa": -9.4}, "gap_eV": {"r²SCAN+rVV10": 1.62, "HSE06": 3.03}}}}, "lowest_free_path_found": {"search": "PET-MAD relaxed 10 paths, towards 1 reversed state. The one that was kept, by its r²SCAN+rVV10 top, began as the route by the layered hexagonal structure, taken by single columns. It has 17 high summits in PET-MAD, of which r²SCAN+rVV10 refined 2.", "barrier_meV_per_formula_unit": {"r²SCAN+rVV10": 54.2, "r²SCAN": 50.2, "PBEsol": 49.0, "LDA": 55.2, "HSE06": 48.8}, "r²SCAN+rVV10": {"barrier_eV_per_cell": 2.6, "barrier_over_the_lowest_uniform_one": 0.33, "columns_at_the_top": {"under a fifth of the way": 7, "on their way": 1, "over four fifths of the way": 16}}, "top": {"r²SCAN+rVV10": {"a_A": 3.242, "c_A": 5.056, "c_over_a": 1.56, "mean_u": 0.5412, "least_and_most_buckling_of_a_column_A": [-0.72, 0.66], "volume_per_cation_site_A3": 23.01, "by_element": {"Zn": {"coordination": 3.9, "bond_A": 1.971, "bader_charge_e": 1.29}, "Be": {"coordination": 4.0, "bond_A": 1.693, "bader_charge_e": 1.77}, "O": {"coordination": 3.7, "bond_A": 1.927, "bader_charge_e": -1.33}}, "mean_stress_in_the_plane_GPa": 2.6}, "gap_eV": {"r²SCAN+rVV10": 1.48, "HSE06": 2.83}}}, "changes": {"from": "ZnO with Be on 8.33% of the cation sites, as a (0001) film at 0% biaxial strain", "the barrier to uniform reversal by the layered hexagonal structure, in meV per formula unit": {"r²SCAN+rVV10": -83.7, "r²SCAN": -76.8, "PBEsol": -74.5, "LDA": -84.5, "HSE06": -75.8, "methods_agree_on_the_sign": "yes"}, "the barrier on the lowest free path found, in meV per formula unit": {"r²SCAN+rVV10": -9.7, "r²SCAN": -7.9, "PBEsol": -7.6, "LDA": -9.1, "HSE06": -4.4, "methods_agree_on_the_sign": "yes"}, "the polarisation that reverses by the layered hexagonal structure, in μC/cm²": {"r²SCAN+rVV10": -8.6, "r²SCAN": -8.1, "PBEsol": -8.1, "LDA": -8.6, "methods_agree_on_the_sign": "yes"}}, "r²SCAN+rVV10_structure_at_the_top_by_the_layered_hexagonal_structure": {"cell_A": [[9.725, 0.0, 0.0], [0.0, 11.23, 0.0], [0.0, 0.0, 9.471]], "fractional_positions": {"Zn": "0.9985 0.9986 0.9721; 0.1649 0.2488 0.9694; 0.9959 0.1663 0.2302; 0.1665 0.4146 0.2204; 0.0094 0.9964 0.4725; 0.1781 0.2497 0.4741; 0.0009 0.1659 0.7153; 0.1788 0.4198 0.7196; 0.0016 0.5017 0.9735; 0.1678 0.7487 0.9744; 0.9932 0.6707 0.2303; 0.1685 0.9183 0.2207; 0.0107 0.4993 0.4710; 0.1796 0.7514 0.4696; 0.0025 0.6684 0.7165; 0.1741 0.9157 0.7228; 0.3352 0.0002 0.9724; 0.5014 0.2519 0.9821; 0.3362 0.1618 0.2223; 0.5024 0.4261 0.2246; 0.4869 0.2555 0.4665; 0.3420 0.1724 0.7242; 0.3366 0.4964 0.9782; 0.5010 0.7478 0.9625; 0.3432 0.6679 0.2215; 0.5019 0.9060 0.2197; 0.4900 0.7504 0.4812; 0.3358 0.6506 0.7210; 0.4986 0.9178 0.7253; 0.6678 0.0021 0.9743; 0.8339 0.2528 0.9692; 0.6675 0.1677 0.2293; 0.8243 0.4274 0.2286; 0.6541 0.0007 0.4714; 0.8328 0.2535 0.4755; 0.6591 0.1766 0.7156; 0.8270 0.4223 0.7159; 0.6664 0.5009 0.9717; 0.8301 0.7484 0.9670; 0.8285 0.9066 0.2306; 0.6497 0.4990 0.4751; 0.8289 0.7475 0.4790; 0.6615 0.6578 0.7182; 0.8297 0.9179 0.7161", "Be": "0.3347 0.9985 0.4724; 0.4992 0.4153 0.7260; 0.3331 0.4985 0.4638; 0.6661 0.6673 0.2266", "O": "0.9963 0.9954 0.2314; 0.1685 0.2474 0.2348; 0.0018 0.1689 0.4685; 0.1939 0.4259 0.4783; 0.0023 0.9968 0.7133; 0.1691 0.2501 0.7087; 0.9993 0.1652 0.9770; 0.1653 0.4154 0.9624; 0.0004 0.4999 0.2322; 0.1707 0.7495 0.2330; 0.0031 0.6722 0.4643; 0.1945 0.9262 0.4745; 0.0033 0.4994 0.7122; 0.1743 0.7462 0.7110; 0.9995 0.6683 0.9826; 0.1648 0.9150 0.9689; 0.3382 0.9954 0.2013; 0.5000 0.2537 0.2334; 0.3363 0.1395 0.4733; 0.4715 0.4271 0.4528; 0.3362 0.0061 0.7436; 0.4977 0.2762 0.7147; 0.3343 0.1706 0.9732; 0.5061 0.4159 0.9969; 0.3280 0.5021 0.2040; 0.5249 0.7363 0.2290; 0.3344 0.6393 0.4726; 0.4728 0.9232 0.4681; 0.3612 0.4843 0.7397; 0.4934 0.7511 0.7145; 0.3339 0.6662 0.9707; 0.5047 0.9135 0.9768; 0.6647 0.0001 0.2324; 0.8308 0.2581 0.2204; 0.6605 0.1727 0.4787; 0.8292 0.4242 0.4751; 0.6635 0.0058 0.7134; 0.8347 0.2523 0.7242; 0.6663 0.1678 0.9663; 0.8341 0.4204 0.9694; 0.6656 0.5279 0.2291; 0.8069 0.7361 0.2221; 0.6605 0.6673 0.4971; 0.8307 0.9180 0.4702; 0.6404 0.4829 0.7169; 0.8328 0.7486 0.7238; 0.6656 0.6645 0.9469; 0.8321 0.9155 0.9766"}}, "run_times": ["one route's r²SCAN+rVV10 relaxations and elastic bands in our DFT code, with starts and steps from PET-MAD (96 atoms): 577 s on 8 vCPUs (AMD EPYC 9755).", "a search for paths with PET-MAD, and its r²SCAN+rVV10 saddles in our DFT code, 2 runs (96 atoms): 1,912 to 3,456 s each on 16 vCPUs (Intel Xeon 6975P-C).", "r²SCAN+rVV10 single points in our DFT code, with a search for lower electronic states and Bader charges (96 atoms): 599 s on 8 vCPUs (AMD EPYC 9755).", "the phases, bands and saddle relaxed again in r²SCAN, in our DFT code, with steps from PET-MAD (96 atoms): 518 s on 8 vCPUs (AMD EPYC 9755).", "r²SCAN single points in our DFT code, with a search for lower electronic states (96 atoms): 121 s on 8 vCPUs (AMD EPYC 9755).", "the phases, bands and saddle relaxed again in PBEsol, in our DFT code, with steps from PET-MAD (96 atoms): 357 s on 8 vCPUs (AMD EPYC 9755).", "PBEsol single points in our DFT code, with a search for lower electronic states (96 atoms): 66 s on 8 vCPUs (AMD EPYC 9755).", "the phases, bands and saddle relaxed again in LDA, in our DFT code, with steps from PET-MAD (96 atoms): 325 s on 8 vCPUs (AMD EPYC 9755).", "LDA single points in our DFT code, with a search for lower electronic states (96 atoms): 81 s on 8 vCPUs (AMD EPYC 9755).", "HSE06 single points in our DFT code, with a search for lower electronic states (96 atoms): 28 s on one H100.", "r²SCAN+rVV10 single points in our DFT code, with a search for lower electronic states and Berry phases (96 atoms): 204 s on 8 vCPUs (AMD EPYC 9755).", "r²SCAN single points in our DFT code, with a search for lower electronic states and Berry phases (96 atoms): 206 s on 8 vCPUs (AMD EPYC 9755).", "PBEsol single points in our DFT code, with a search for lower electronic states and Berry phases (96 atoms): 154 s on 8 vCPUs (AMD EPYC 9755).", "LDA single points in our DFT code, with a search for lower electronic states and Berry phases (96 atoms): 136 s on 8 vCPUs (AMD EPYC 9755)."]}